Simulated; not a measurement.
{"formula": "Ta3VGa2C2", "space_group": "P3m1", "property": "electric field gradients and quadrupole couplings", "method": {"name": "r²SCAN", "program": "dft", "known_error": "In our tests on 74 crystals, none a known magnet or with a U, 83 quadrupole couplings lay typically 10% from the measured ones, but small ones can be far off, and in four salts with nearly degenerate d orbitals Fe's Mössbauer splittings were mostly 1.6 to 3 times too large."}, "notes": ["The gradients are for atoms at rest. Vzz is the tensor's principal value of largest size. A coupling is the size of eQVzz/h, for the isotope's tabulated quadrupole moment Q (Stone, IAEA, INDC(NDS)-0833, 2021). A site's number counts its element's sites in the structure's order.", "Spin–orbit coupling is left out, which can move the gradients at and beside Ta. In our tests it moved some heavy elements' by next to nothing, and Bi's in Bi₂Se₃ by over half.", "The gradients are those of the magnetic state, whose order, uneven filling of the orbitals or slight distortion can give a site a gradient or an asymmetry that the structure's symmetry forbids. Where it makes a site's atoms differ, the largest is given. An NQR line leaves out the hyperfine field of that order, which would split it."], "caution": "The crystal's structure or ground state is in some doubt; see the notes after the results.", "values": {"sites": {"Ta1": {"Vzz_1e21_V_per_m2": 11.0, "asymmetry": 0.01, "isotope": "181Ta", "quadrupole_coupling_size_MHz": 844, "highest_NQR_line_MHz": 181}, "Ta2": {"Vzz_1e21_V_per_m2": 10.3, "asymmetry": 0.0, "isotope": "181Ta", "quadrupole_coupling_size_MHz": 791, "highest_NQR_line_MHz": 169}, "Ta3": {"Vzz_1e21_V_per_m2": 10.7, "asymmetry": 0.01, "isotope": "181Ta", "quadrupole_coupling_size_MHz": 818, "highest_NQR_line_MHz": 175}, "V": {"Vzz_1e21_V_per_m2": 0.5, "asymmetry": 0.02, "isotope": "51V", "quadrupole_coupling_size_MHz": 0.624, "highest_NQR_line_MHz": 0.134}, "Ga1": {"Vzz_1e21_V_per_m2": -13.0, "asymmetry": 0.01, "Vzz_axis": "along c", "isotope": "69Ga", "quadrupole_coupling_size_MHz": 53.9, "highest_NQR_line_MHz": 27.0}, "Ga2": {"Vzz_1e21_V_per_m2": -12.8, "asymmetry": 0.01, "Vzz_axis": "along c", "isotope": "69Ga", "quadrupole_coupling_size_MHz": 52.9, "highest_NQR_line_MHz": 26.5}, "C1": {"Vzz_1e21_V_per_m2": 0.27, "asymmetry": 0.03}, "C2": {"Vzz_1e21_V_per_m2": 0.17, "asymmetry": 0.0}}}, "structure": {"cell": {"a": 3.072, "c": 13.34}, "sites": [["Ta", "1a", 0, 0, 0], ["Ta", "1a", 0, 0, 0.3259], ["Ta", "1b", "1/3", "2/3", 0.5133], ["V", "1b", "1/3", "2/3", 0.8289], ["Ga", "1a", 0, 0, 0.6772], ["Ga", "1b", "1/3", "2/3", 0.1631], ["C", "1c", "2/3", "1/3", 0.4197], ["C", "1c", "2/3", "1/3", 0.9057]], "relaxed_in": "r²SCAN", "starting_structure": "a calculated one from the Open Quantum Materials Database"}, "ground_state": {"method": "r²SCAN", "program": "dft", "energy_above_hull_meV_per_atom": 16, "magnetic_order": "antiferromagnetic", "kind_of_order_is_decided_in_this_method": false}, "notes_on_the_results": {"notes": ["By Löwdin's projections, Ga1's p orbital along the axis of Vzz holds 1.01 electrons, and the two across it 0.67 each on average; Ga2's p orbital along the axis of Vzz holds 1.01 electrons, and the two across it 0.67 each on average. These counts move charge from anions to cations, so they compare only between sites with like neighbours, and to about 0.03 electron. In our tests such counts followed large changes of a gradient, but not always those of about 10%.", "At Ta1, Ta2, Ta3, V, C1 and C2, a coarser mesh of k-points may change the gradient by up to a quarter, or by 0.04 × 10²¹ V/m² where it is small.", "The remaining notes are on the crystal's structure and ground state.", "The magnetic order is undecided, since the lowest states are too close to rank with confidence. Only some starts reach its moments, and DFT often gives such a metal moments that the real one lacks, so this one's may not be real."]}, "run_times": {"this_property": ["r²SCAN single point with electric field gradients, 2 runs (32 atoms, spin-polarised): 2.4 min (150 k-points) and 4.5 min (289 k-points) on 16 vCPUs (AMD EPYC).", "r²SCAN single point (32 atoms, 256 k-points, spin-polarised): 5.0 min on 16 vCPUs (AMD EPYC).", "Together these used 3.2 vCPU-hours."]}}